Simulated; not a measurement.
{"formula": "Na3PaSe4", "space_group": "Cmmm", "property": "refractive index and optical absorption", "method": {"name": "r²SCAN+rVV10 by independent particles, moved to HSE06's gap, without excitons, local fields, phonons or spin–orbit coupling", "program": "dft", "known_error": "In our tests on 54 crystals with direct gaps over 1.2 eV, it missed the refractive index measured below the gap by 3% on average, while Abbe numbers were about a quarter too high, and absorption near the edge was often only half the measured."}, "notes": ["If p, d or f levels of Pa form a band edge, spin–orbit coupling mixes them, which can brighten a weak or forbidden transition, though not one that parity forbids. r²SCAN+rVV10 misplaces the f levels of Pa, so the transitions from or to them are unreliable.", "The onsets share the error of HSE06's gap. In our three tests on gaps that end in an empty f level, HSE06 without spin–orbit coupling lay 0 to 1.1 eV above the measured optical gap.", "Coordinates of k are in the reciprocal axes of the conventional cell.", "The remaining notes are on the crystal's structure and ground state.", "Few compounds of Pa have been made, so a missing competing phase is likelier than usual.", "The gap in r²SCAN+rVV10 is typically 20 to 30% too narrow, by our tests.", "With spin–orbit coupling a gap in r²SCAN+rVV10 is usually too narrow, so it needn't be nearer the real one than the gap without."], "caution": "Some of these results are doubtful; see the notes after them.", "structure": {"cell": {"a": 8.341, "b": 11.581, "c": 4.211}, "sites": [["Na", "2a", 0, 0, 0], ["Na", "4f", 0.25, 0.25, 0.5], ["Pa", "2b", 0.5, 0, 0], ["Se", "4h", 0.2702, 0, 0.5], ["Se", "4i", 0, 0.2679, 0]], "relaxed_in": "r²SCAN+rVV10", "starting_structure": "a calculated one from the Open Quantum Materials Database"}, "values": {"refractive_index_at_long_wavelengths": 2.36, "electronic_permittivity": 5.57, "refractive_index_at_589_nm": 2.6, "refractive_index_at_589_nm_by_polarisation": {"along a": 2.37, "along b": 2.73, "along c": 2.68}, "birefringence_at_long_wavelengths": 0.264, "birefringence_at_589_nm": 0.355, "abbe_number": null, "onset_of_direct_absorption_at_1_per_μm_eV": 2.48, "onset_above_band_gap_eV": 0.21, "onset_of_direct_absorption_at_10_per_μm_eV": 2.62, "direct_absorption_at_589_nm_per_μm": 0, "efficiency_of_an_ideal_solar_cell_0.5_μm_thick_by_direct_absorption_percent": 12.2}, "ground_state": {"method": "r²SCAN+rVV10", "program": "dft", "energy_above_hull_meV_per_atom": 28, "magnetic_order": "none"}, "notes_on_the_results": {"notes": ["Every transition is moved up by 0.86 eV, which makes the least direct gap 2.35 eV, as in HSE06. The band gap in HSE06 is 2.27 eV, and without phonons nothing is absorbed between the two.", "The transition across r²SCAN+rVV10's least direct gap, at the zone-boundary point k = (0, 1, 0.5), is weak: its Kane energy 2|p|²/m is 0.03 eV, as a mean over polarisations (0.00 along a, 0.08 along b and 0.00 along c). The first transition at that point whose mean Kane energy is 1 eV or more lies 2.68 eV higher.", "The polarisations' onsets lie close together: their spread, from where one reaches 1 per μm to where all do, is 0.04 eV.", "Up to 9 eV, the mean ε₂, smoothed by 0.1 eV, has peaks of 5.5 at 3.6 eV, 4.0 at 4.3 eV, 7.7 at 5.6 eV and 6.1 at 8.3 eV.", "The mean index rises by 0.4538 from 656 to 486 nm, for an Abbe number of 3.5, which doesn't count, since the crystal absorbs at or near those wavelengths.", "Sunlight (AM1.5G) offers 9.5 mA/cm² above the band gap of 2.27 eV, of which a film 500 nm thick on a mirror, with no reflection at its front, absorbs 6.8 by direct transitions. With only the radiative loss of a perfect absorber with that gap, a film's efficiency would be 12.2%.", "Spin–orbit coupling, which is left out, narrows the least direct gap by 0.17 eV, and may move the onsets by as much.", "The remaining notes are on the crystal's structure and ground state.", "The crystal lies 28 meV per atom above another structure of this formula, one built by analogy with a form of Li₃PaSe₄, in space group P2/c."]}, "run_times": {"this_property": ["HSE06 single point with band energies (8 atoms, 105 k-points, bands at 10 k-points): 89 s on 16 vCPUs (AMD EPYC).", "r²SCAN+rVV10 single point with independent-particle optics (8 atoms, 105 k-points, 102 bands, k·p interpolation between the k-points): 57 s on 4 vCPUs (Intel Xeon).", "r²SCAN+rVV10 single point with independent-particle optics (8 atoms, 105 k-points, 1 k-point for the optics, 25 empty bands): 27 s on 4 vCPUs (Intel Xeon).", "Together these used 29 vCPU-minutes."]}}